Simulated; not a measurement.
{"formula": "KBaCuH4", "space_group": "P2_1/m", "property": "refractive index and optical absorption", "method": {"name": "r²SCAN by independent particles, moved to HSE06's gap, without excitons, local fields, phonons or spin–orbit coupling", "program": "dft", "known_error": "In our tests on 54 crystals with direct gaps over 1.2 eV, it missed the refractive index measured below the gap by 3% on average, while Abbe numbers were about a quarter too high, and absorption near the edge was often only half the measured."}, "notes": ["The onsets share the error of HSE06's gap. In our tests on 80 compounds of Cu or Ag, HSE06 missed the measured gap by 0.35 eV on average, and was usually too narrow.", "Coordinates of k are in the reciprocal axes of the conventional cell.", "The remaining notes are on the crystal's structure and ground state.", "The gap in r²SCAN is typically 20 to 30% too narrow, by our tests."], "structure": {"cell": {"a": 5.805, "b": 5.808, "c": 7.635, "beta": 93.08}, "sites": [["K", "2e", 0.244, 0.25, 0.0957], ["Ba", "2e", 0.7686, 0.25, 0.5123], ["Cu", "2e", 0.2625, 0.25, 0.6988], ["H", "2e", 0.277, 0.25, 0.4823], ["H", "2e", 0.5145, 0.25, 0.7977], ["H", "4f", 0.0959, 0.0312, 0.7429]], "relaxed_in": "r²SCAN", "starting_structure": "a guess, made by putting other elements into another crystal's structure, and relaxing or resizing it with learned potentials"}, "values": {"refractive_index_at_long_wavelengths": 1.9, "electronic_permittivity": 3.6, "refractive_index_at_589_nm": 1.99, "refractive_index_at_589_nm_by_polarisation": {"along c": 1.94, "along b": 2.01, "perpendicular to the bc plane": 2.03}, "birefringence_at_long_wavelengths": 0.071, "birefringence_at_589_nm": 0.088, "abbe_number": 12, "onset_of_direct_absorption_at_1_per_μm_eV": 3.4, "onset_above_band_gap_eV": 0.31, "onset_of_direct_absorption_at_10_per_μm_eV": 3.61, "direct_absorption_at_589_nm_per_μm": 0, "efficiency_of_an_ideal_solar_cell_0.5_μm_thick_by_direct_absorption_percent": 1.5}, "ground_state": {"method": "r²SCAN", "program": "dft", "energy_above_hull_meV_per_atom": 0, "magnetic_order": "none"}, "notes_on_the_results": {"notes": ["Every transition is moved up by 0.81 eV, which makes the least direct gap 3.38 eV, as in HSE06. The band gap in HSE06 is 3.09 eV, and without phonons nothing is absorbed between the two.", "The transition across r²SCAN's least direct gap, at a point near k = (0.43, 0.37, 0.04), is weak: its Kane energy 2|p|²/m is 0.25 eV, as a mean over polarisations. The first transition at that point whose mean Kane energy is 1 eV or more lies 0.77 eV higher.", "The polarisations' onsets lie close together: their spread, from where one reaches 1 per μm to where all do, is 0.06 eV.", "Up to 10 eV, the mean ε₂, smoothed by 0.1 eV, has peaks of 4.1 at 5.3 eV and 3.3 at 8.4 eV.", "Sunlight (AM1.5G) offers 1.4 mA/cm² above the band gap of 3.09 eV, of which a film 500 nm thick on a mirror, with no reflection at its front, absorbs 0.6 by direct transitions. With only the radiative loss of a perfect absorber with that gap, a film's efficiency would be 1.5%.", "The remaining notes are on the crystal's structure and ground state.", "The crystal's relaxation began in space group P2_1 with 14 atoms in the primitive cell, and ended within 0.03 Å of the higher symmetry of space group P2_1/m."]}, "run_times": {"this_property": ["HSE06 single point with band energies (14 atoms, 36 k-points, bands at 9 k-points): 20 s on 16 vCPUs (AMD EPYC).", "r²SCAN single point with independent-particle optics (14 atoms, 72 k-points, 36-point k-mesh for the optics, 103 bands, k·p interpolation between the k-points): 42 s on 4 vCPUs (AMD EPYC).", "r²SCAN single point with independent-particle optics (14 atoms, 72 k-points, 1 k-point for the optics, 35 empty bands): 41 s on 4 vCPUs (Intel Xeon).", "Together these used 11 vCPU-minutes."]}}